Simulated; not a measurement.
{"formula": "Hg3SeS2", "space_group": "Cc", "property": "lattice thermal conductivity", "of": {"temperature_K": 600}, "method": {"name": "the phonons' Boltzmann equation with three-phonon, four-phonon and isotope scattering but none by electrons, and wave-like tunnelling between branches, on forces from r²SCAN+rVV10", "program": "The DFT code, phono3py 4.13 and FourPhonon 1.3, with our own scripts for the force constants", "known_error": "In our tests near 300 K, some in PBEsol, crystals that were too anharmonic for this method or had imaginary modes came out at 0.3 to 4 times the measured value."}, "notes": ["Se and S are ordered here on sites with like surroundings, over which a real sample may mix them at random. The conductivity is the ordered model's. Scattering by disorder is left out, so the disordered alloy's may be several times lower, above all where it mixes unlike masses.", "An element's sites are numbered in the order in which the structure lists them.", "The supercells' electrons are smeared by 0.2 eV, which weakens any anomaly that comes from the Fermi surface.", "Wavevectors q are in the reciprocal axes of the conventional cell. After ≡ comes the shortest equivalent one.", "The values leave out spin–orbit coupling."], "caution": "Some of these results are doubtful; see the notes after them.", "values": {"conductivity_W_per_m_K": null}, "structure": {"cell": {"a": 7.319, "b": 12.686, "c": 7.314, "beta": 109.46}, "sites": [["Hg", "4a", 0, 0.0821, 0], ["Hg", "4a", 0.0131, 0.2441, 0.5035], ["Hg", "4a", 0.0138, 0.4093, 0.0145], ["Se", "4a", 0.3844, 0.0843, 0.1299], ["S", "4a", 0.3835, 0.2535, 0.632], ["S", "4a", 0.3836, 0.4171, 0.1302]], "relaxed_in": "r²SCAN+rVV10", "starting_structure": "a calculated one from the Alexandria database"}, "ground_state": {"method": "r²SCAN+rVV10", "program": "dft", "energy_above_hull_meV_per_atom": 38, "magnetic_order": "none"}, "notes_on_the_results": {"notes": ["The conductivity isn't settled, since in displacements as large as thermal motion's at 600 K the cubic forces are 39.1% of the harmonic ones, and we trust force constants of the lattice at rest only up to 30%. The fitted force constants give no imaginary phonon.", "Its phonons' widths are on average 63.8% of their frequencies, counting none as over 100%, where we trust this perturbation theory only up to 8%. Without four-phonon scattering, whose calculated rates are unsure once they are so high, the mean width would be 16.3%. The solution itself came to 0.36 W/(m K), as a mean over directions. That and the figures below may be far off, and count as no values. In our tests, crystals that were too anharmonic mostly came out at 0.4 to 0.9 times their measured conductivities, but CuI at 4 times. The force constants were fitted to the forces in 142 randomly displaced supercells, without the long-range forces of Born charges, which need a gap.", "By direction, the solution came to 0.36 W/(m K) along a, 0.37 along b and 0.36 along c.", "In r²SCAN+rVV10 the crystal has no gap, or one of under 0.1 eV. Heat that electrons carry, which is most of a good metal's, is left out, and so is their scattering of phonons. In our test, InAs, InSb and black phosphorus, whose calculated gaps are under 0.1 eV, came within 13% of their measured conductivities. Cu, TiC and θ-TaN came within 15% of the lattice's part in published calculations that have that scattering, but W was 4 times as high. Al was about 2 to 3.5 times as high as published even without it. TiN, HfN, TaC and NbC, which were checked for their high values, were 4 to 9 times as high as published lattice parts.", "The heat capacity is 1.53 MJ/(m³ K). In displacements as large as classical thermal motion's, the cubic forces are 39% of the harmonic ones. The strongest bonds set that figure, which says little of a loosely held atom. Over all the modes, most of which carry little heat, the phonons' widths are on average 63.8% of their frequencies, and would be 16.3% without four-phonon scattering. Four-phonon collisions make 63% of the scattering of those that carry the heat.", "Half of the heat is carried by phonons below 63 cm⁻¹, and nine tenths below 90, in a spectrum that reaches 278 and whose widest gap runs from 98 to 137. Half is carried by free paths of over 0.71 nm, in modes that hold 2.1% of the heat capacity. Half is carried by phonons that are faster than 1.5 km/s, and half by those that live longer than 0.47 ps. These medians follow whichever modes still carry the heat, so more scattering can raise them.", "By frequency, in steps of 20 cm⁻¹ from zero, the shares of the heat are 12, 9, 23, 33, 17, 0, 0 and 2%, with 5% above 160. By branch, counted from the lowest at each wavevector, the first 6 carry 6, 4, 1, 1, 1 and 0%, and the other 30 together 88%.", "These are the 8 modes with the largest shares of the heat on this mesh of 810 wavevectors, each with its number of equivalent wavevectors, its frequency, speed and lifetime, and their joint share: branch 1 at q = (1/9, 0, 0), ×2, 5 cm⁻¹, 1.3 km/s, 3.8 ps, 0.8%; branch 1 at q = (0, 1/5, 1/9), ×4, 8 cm⁻¹, 1.4 km/s, 1.7 ps, 0.8%; branch 13 at q = (2/9, 3/5, 1/9), ×4, 56 cm⁻¹, 2.3 km/s, 0.90 ps, 0.7%; branch 2 at q = (0, 0, 1/9), ×2, 6 cm⁻¹, 1.1 km/s, 4.6 ps, 0.7%; branch 1 at q = (1/9, 1/5, 0), ×4, 8 cm⁻¹, 1.5 km/s, 1.5 ps, 0.7%; branch 1 at q = (0, 0, 1/9), ×2, 5 cm⁻¹, 1.3 km/s, 3.2 ps, 0.7%; branch 13 at q = (0, 3/5, 2/9), ×4, 53 cm⁻¹, 2.3 km/s, 0.73 ps, 0.6%; branch 13 at q = (1/9, 3/5, 2/9), ×4, 56 cm⁻¹, 2.3 km/s, 0.72 ps, 0.6%. The modes nearest Γ also stand for the longer waves that the mesh misses, so their shares, and those of the lowest frequencies, depend on the mesh. The four-phonon rates are sampled at random, so the lifetime and share of a mode that is scattered mostly that way can be far off.", "It would be 48% higher without four-phonon scattering, the same with one isotope of each element, and the same by relaxation times, which treat every collision as resisting the flow. Tunnelling between modes gives 87% of it, or 0.32 W/(m K), which is left out of the shares of the heat above. In grains of 100 nm, whose walls scatter every phonon, it is 0.36 W/(m K), or 100% as much. Of the heat in those grains, tunnelling aside, half is carried below 63 cm⁻¹ and nine tenths below 90, and the lowest three branches carry 10%. Tunnelling isn't calculated again for the mean values without four-phonon scattering, with one isotope of each element and in grains, but is held at 0.32 W/(m K).", "By the fitted force constants, the lowest optical mode at Γ is 17 cm⁻¹, with 87% of its kinetic energy on Hg (52% on Hg1 and 31% on Hg3) and 12% on Se; and the lowest mode of the waves that double the cell, at the zone-boundary point q = (1, 0, 0) ≡ (0, 1, 0), is 10 cm⁻¹, moving the atoms mostly along b, with 90% of its kinetic energy on Hg (33% on Hg3 and 33% on Hg1). Under 40 cm⁻¹ the fit can be off by tens of cm⁻¹, and can hide a weak instability.", "At 600 K its phonons are strongly damped. Heat then also shifts their frequencies, which is left out, and can change the value by a third or more. This cell is nearly made up of copies of a smaller one, whose branches it folds together, so tunnelling's share isn't settled. In our test, on structures that a learned potential relaxed and with its forces, practically pure MgO, Si and AlN in cells of 16 to 64 atoms got 11 to 25% less conductivity than in their own cells, and up to 22% of it counted as tunnelling, against under 1%.", "Its harmonic spectrum, by frozen waves, leaves it unsettled whether any mode is imaginary.", "The remaining notes are on the crystal's structure and ground state.", "The ground state's bands, in r²SCAN+rVV10, touch or overlap only slightly, and that functional can close a real gap."]}, "run_times": {"this_property": ["Drawing of randomly displaced supercells: 1 s on 4 vCPUs (Intel Xeon).", "r²SCAN+rVV10 single point, 146 runs: from 17 s (36 atoms, 16 k-points) to 2.3 min (60 atoms, 36 k-points) on 16 vCPUs (AMD EPYC), summing to 1.8 h.", "phono3py and FourPhonon, phonon Boltzmann transport with three-phonon scattering and randomly sampled four-phonon processes, after a fit of force constants to given forces (12 atoms, 810 three-phonon q-points): 16 min on 16 vCPUs (Intel Xeon).", "Together these used 34 vCPU-hours."]}}